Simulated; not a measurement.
{"formula": "C16H13Cl", "space_group": "P-1", "property": "Bader charges", "method": {"name": "r²SCAN+rVV10, with Bader's analysis of the density", "program": "our DFT code", "known_error": "In our tests on over 100 crystals, our DFT code's and VASP's mean charges of an element differed by 0.01 e in the median, and by about 0.3 e at most, in perchlorates, where our DFT code's match a calculation with all the electrons."}, "notes": ["Sites are numbered by element in the order of the structure's list, and are given only where an element's atoms differ by 0.05 e or more.", "A Bader charge is not an oxidation state: in a salt it's usually smaller, and in an alloy it also counts how the atoms share the space.", "Our own script averages the atoms' charges, and gives any maximum of the density on a bond between two like atoms of a non-metal or metalloid to those atoms.", "The remaining notes are on the crystal's structure and ground state.", "In a crystal of molecules, the gap in r²SCAN+rVV10 was typically 35 to 45% narrower than by G₀W₀ in our tests."], "structure": {"cell": {"a": 7.405, "b": 8.354, "c": 9.59, "alpha": 99.93, "beta": 93.02, "gamma": 91.91}, "sites": [["C", "2i", -0.0005, 0.2718, 0.2623], ["C", "2i", 0.0428, 0.7981, 0.6217], ["C", "2i", 0.0893, 0.1939, 0.4851], ["C", "2i", 0.1218, 0.1682, 0.9061], ["C", "2i", 0.1745, 0.3327, 0.2477], ["C", "2i", 0.1807, 0.3231, 0.9938], ["C", "2i", 0.1861, 0.3144, 0.8414], ["C", "2i", 0.2142, 0.4095, 0.1237], ["C", "2i", 0.2651, 0.2508, 0.4727], ["C", "2i", 0.2748, 0.6798, 0.2815], ["C", "2i", 0.2797, 0.5815, 0.1477], ["C", "2i", 0.3058, 0.3165, 0.3541], ["C", "2i", 0.3306, 0.8431, 0.3031], ["C", "2i", 0.3443, 0.6528, 0.0369], ["C", "2i", 0.3928, 0.9126, 0.1918], ["C", "2i", 0.3992, 0.8159, 0.0586], ["H", "2i", -0.0218, 0.1343, 0.8938], ["H", "2i", 0.0568, 0.1426, 0.5775], ["H", "2i", 0.1037, 0.7189, 0.8203], ["H", "2i", 0.0852, 0.3765, 0.7869], ["H", "2i", 0.1798, 0.8447, 0.6143], ["H", "2i", 0.21, 0.0663, 0.9025], ["H", "2i", 0.2259, 0.6284, 0.3695], ["H", "2i", 0.3179, 0.3099, 0.7965], ["H", "2i", 0.3245, 0.9171, 0.4072], ["H", "2i", 0.3543, 0.5791, 0.9335], ["H", "2i", 0.3713, 0.2429, 0.553], ["H", "2i", 0.4353, 0.0402, 0.2094], ["H", "2i", 0.4497, 0.8663, 0.9706], ["Cl", "2i", 0.4683, 0.6281, 0.6633]], "relaxed_in": "r²SCAN+rVV10", "starting_structure": "a measured one from the Crystallography Open Database"}, "values": {"mean_charges_e": {"C": -0.03, "H": 0.06, "Cl": -0.26}, "charges_of_unlike_sites_e": {"C1": -0.03, "C2": -0.03, "C3": -0.03, "C4": -0.06, "C5": 0.03, "C6": -0.17, "C7": -0.07, "C8": 0.08, "C9": 0.0, "C10": -0.05, "C11": -0.01, "C12": 0.02, "C13": -0.05, "C14": -0.04, "C15": -0.05, "C16": -0.05}, "mean_basin_volumes_Å3": {"C": 10.8, "H": 6.5, "Cl": 28.6}}, "ground_state": {"method": "r²SCAN+rVV10", "program": "our DFT code", "energy_above_hull_meV_per_atom": 208, "magnetic_order": "none"}, "notes_on_the_results": {"notes": ["The remaining notes are on the crystal's structure and ground state.", "Its volume ends 7% smaller than in the measured structure from which it began. The calculation leaves out thermal and zero-point expansion."]}, "run_times": {"this_property": ["Our DFT code, r²SCAN+rVV10 single point with Bader charges (60 atoms, 75 k-points): 36 s on 16 vCPUs (Intel Xeon)."]}}